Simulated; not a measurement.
{"formula": "Hf2SeS2", "space_group": "Immm", "property": "Bader charges", "method": {"name": "r²SCAN, with Bader's analysis of the density", "program": "our DFT code", "known_error": "In our tests on over 100 crystals, our DFT code's and VASP's mean charges of an element differed by 0.01 e in the median, and by about 0.3 e at most, in perchlorates, where our DFT code's match a calculation with all the electrons."}, "notes": ["A Bader charge is not an oxidation state: in a salt it's usually smaller, and in an alloy it also counts how the atoms share the space.", "Our own script averages the atoms' charges, and gives any maximum of the density on a bond between two like atoms of a non-metal or metalloid to those atoms.", "Electrons between the atoms, as in an electride, count as an atom's unless the density has a maximum there.", "The values leave out spin–orbit coupling."], "values": {"mean_charges_e": {"Hf": 1.95, "Se": -1.21, "S": -1.34}, "mean_basin_volumes_Å3": {"Hf": 13.1, "Se": 28.4, "S": 24.6}}, "structure": {"cell": {"a": 3.679, "b": 5.043, "c": 11.198}, "sites": [["Hf", "4i", 0, 0, 0.1734], ["Se", "2b", 0, 0.5, 0.5], ["S", "4j", 0.5, 0, 0.3352]], "relaxed_in": "r²SCAN", "starting_structure": "a calculated one from the Alexandria database"}, "ground_state": {"method": "r²SCAN", "program": "our DFT code", "energy_above_hull_meV_per_atom": 97, "magnetic_order": "none"}, "run_times": {"this_property": ["Our DFT code, r²SCAN single point with Bader charges (5 atoms, 1,024 k-points): 30 s on 4 vCPUs (Intel Xeon)."]}}